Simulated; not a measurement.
{"formula": "CaCoGe3", "space_group": "I4mm", "property": "Bader charges", "method": {"name": "r²SCAN, with Bader's analysis of the density", "program": "our DFT code", "known_error": "In our tests on over 100 crystals, our DFT code's and VASP's mean charges of an element differed by 0.01 e in the median, and by about 0.3 e at most, in perchlorates, where our DFT code's match a calculation with all the electrons."}, "notes": ["Sites are numbered by element in the order of the structure's list, and are given only where an element's atoms differ by 0.05 e or more.", "A Bader charge is not an oxidation state: in a salt it's usually smaller, and in an alloy it also counts how the atoms share the space.", "Our own script averages the atoms' charges, and gives any maximum of the density on a bond between two like atoms of a non-metal or metalloid to those atoms.", "Electrons between the atoms, as in an electride, count as an atom's unless the density has a maximum there.", "The remaining notes are on the crystal's structure and ground state.", "r²SCAN puts the magnetic metals Cr, Fe and Co too low in energy beside many of their compounds, so one that has been made can seem unstable, most of all where that element is among its competing phases."], "values": {"mean_charges_e": {"Ca": 1.39, "Co": -0.47, "Ge": -0.31}, "charges_of_unlike_sites_e": {"Ge1": -0.47, "Ge2": -0.23}, "mean_basin_volumes_Å3": {"Ca": 13.4, "Co": 15.0, "Ge": 20.2}}, "structure": {"cell": {"a": 4.266, "c": 9.791}, "sites": [["Ca", "2a", 0, 0, 0], ["Co", "2a", 0, 0, 0.3434], ["Ge", "2a", 0, 0, 0.5722], ["Ge", "4b", 0, 0.5, 0.2483]], "relaxed_in": "r²SCAN", "starting_structure": "a calculated one from the Alexandria database"}, "ground_state": {"method": "r²SCAN", "program": "our DFT code", "energy_above_hull_meV_per_atom": 31, "magnetic_order": "none"}, "run_times": {"this_property": ["Our DFT code, r²SCAN single point with Bader charges (5 atoms, 972 k-points): 23 s on 4 vCPUs (AMD EPYC)."]}}